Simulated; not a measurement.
{"formula": "MgRuCuZn", "space_group": "Pmmm", "property": "orbital make-up of the electronic states", "method": {"name": "r²SCAN, with Löwdin's projections of the states", "program": "our DFT code", "known_error": "In our tests on 61 crystals, our DFT code and VASP agreed within 0.05 eV on a centre and 1 point on a share nine times in ten, but another choice of orbitals often changes a share by 10 to 60% of itself, and typically moves a centre by 0.1 eV, or by 0.3 for an early metal's d and 0.7 for a metal's p."}, "notes": ["Our DFT code projects the states on free atoms' orbitals, made orthogonal by Löwdin's method, and our own script averages over energy, so counts and shares are approximate.", "A shell's centre is the mean energy of the middle 80% of its filled states, over all its element's atoms, and its marks are the means around their 10% and 90% points. Its count includes its share of the bonds, so a formally empty shell has one too.", "In our tests against measurement (in arXiv:1505.05245 and arXiv:2007.11150), r²SCAN put the d states of Zn and Cd 1.6 to 3.2 eV too high.", "Energies are from the Fermi level, and states are counted down to −12 eV, or −17 for Zn 3d. A shell may have gaps between its marks, so its centre is a mean and needn't be a level. Weight in a distant band can pull a mark far out, and the centre too.", "Densities of states are of both spins, and are converged to about 5%, except beside narrow peaks and in dips. Those at the Fermi level are averaged over about 0.1 eV, so beside a steep edge they take in its tail.", "The rest of the states lies in shells that aren't named, such as most elements' outer s, or in no orbital, as between the atoms. Most metals' empty p shells aren't projected on, so their neighbours' counts and shares take in part of that weight."], "values": {"filled_shells": {"Ru 4d": {"electrons_per_atom": 8.1, "centre_eV": -1.8, "lower_mark_eV": -4.1, "upper_mark_eV": -0.5}, "Cu 3d": {"electrons_per_atom": 9.8, "centre_eV": -3.07, "lower_mark_eV": -3.9, "upper_mark_eV": -1.9}, "Zn 3d": {"electrons_per_atom": 10.0, "centre_eV": -7.14, "lower_mark_eV": -7.3, "upper_mark_eV": -6.7}}, "states_at_the_fermi_level_per_eV_per_atom": 0.4, "mean_states_per_eV_per_atom_in_ranges_from_the_fermi_level": {"−1.5 to 0 eV": 0.82, "−0.3 to 0 eV": 0.47, "0 to 0.3 eV": 0.32, "0 to 1.5 eV": 0.34}, "shares_at_the_fermi_level_percent": {"Ru 4d": 66, "Cu 3d": 5, "Zn 3d": 1, "the rest": 28}, "states_at_the_fermi_level_per_eV_per_atom_of_its_element": {"Ru 4d": 1.07, "Cu 3d": 0.074, "Zn 3d": 0.016}}, "structure": {"cell": {"a": 3.388, "b": 3.979, "c": 4.062}, "sites": [["Mg", "1a", 0, 0, 0], ["Ru", "1d", 0.5, 0, 0.5], ["Cu", "1f", 0.5, 0.5, 0], ["Zn", "1g", 0, 0.5, 0.5]], "relaxed_in": "r²SCAN", "starting_structure": "a calculated one from the Alexandria database"}, "ground_state": {"method": "r²SCAN", "program": "our DFT code", "energy_above_hull_meV_per_atom": 70, "magnetic_order": "none"}, "notes_on_the_results": {"notes": ["Within 1.5 eV of the Fermi level the density of states, per eV and atom and averaged over about 0.1 eV, is highest (1.65) at −1.25 eV. It stays above half of that from −2.18 to −0.93 eV, which reaches beyond those 1.5 eV. Within 1.5 eV of the Fermi level it is lowest (0.25) at +0.45 eV."]}, "run_times": {"this_property": ["Our DFT code, r²SCAN single point with density of states (4 atoms, 891 k-points, 5,168-point k-mesh for the density of states): 48 s on 4 vCPUs (Intel Xeon)."]}}